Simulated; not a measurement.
{"material": "HfGa₂ on GaAs(001)", "family": "metallic compounds on III–V and II–VI semiconductors", "design": {"semiconductor": "GaAs", "face": "(001)", "contact": "HfGa2"}, "name": "HfGa₂ on GaAs(001)", "semiconductor": "GaAs", "semiconductor_face": "(001)", "contact": "HfGa2", "contact_structure": "relaxed from COD 1522868", "contact_space_group": "I4_1/amd", "spin": "none, so any magnetic order is left out", "terminating_element": null, "segregated_element": null, "method": "Periodic cells of alternating semiconductor and contact, each with two interfaces and its own orientation of the contact, which takes the strain. The learned potential PET-MAD chose each cell's endings and arrangement. Our DFT code then relaxed all but the semiconductor's middle in r²SCAN (PAW, 480 eV). A barrier joins r²SCAN's Fermi level to the bulk's HSE06 band edges through the electrostatic potential in that middle, with spin–orbit coupling in the valence edge. It and the interface energy are means of the cell's two interfaces. The interface energy is against the bulk semiconductor and the strained contact, whose strain energy is the learned potential's, at the chemical potentials given, which are in the middle of any range that is left free, and against the pure element for any added atoms. That with no reservoir has each cell at the potentials that favour it least, of those that the two crystals allow. A relaxation has settled once its forces are under 0.12 eV/Å and the next step promises under 0.03 eV, or once they are under 0.35 eV/Å and two steps have gained under 0.03 eV.", "check_against_measurements": {"summary": "This method failed its comparison with measurements on such contacts. Against 47 published barriers of cleanly laid contacts on III–V crystals, nearly all pure metals and two on an antimony-covered face, it was 0.30 eV off (root mean square), and 0.19 eV too low on average. The difference between two contacts on one crystal was 0.22 eV off, which is worse than the 0.17 eV of predicting none, though the difference between two semiconductors under one metal did beat that. These compounds, the ordered alloys and interface energies are unchecked. So these values are this method's, and aren't known to be a real contact's.", "properties": {}}, "notes": ["arsenic's chemical potential is against its layers as r²SCAN relaxed them, which lie much further apart than in grey arsenic", "every interface is clean and at 0 K; the search lets the outer 3 to 4 Å of each crystal mix, which for a reactive metal can take up most or all of the contact, as that may be only 11 Å thick", "the search is short and can miss the lowest arrangement, and the barriers have no image lowering or band bending", "the k-mesh is shifted to leave out the zone's centre, so states at a band's very edge aren't sampled; a negative barrier means that the Fermi level lies in the band, and its size is rough", "VASP supplied the band edges' small steps from the k-mesh to the true extrema, and the spin–orbit shift"], "electron_barrier_eV": 0.47, "hole_barrier_eV": 0.75, "hse06_band_gap_eV": 1.23, "interface_energy_J_per_m2": 0.64, "interface_energy_with_no_reservoir_J_per_m2": 1.41, "values_are": "means over the cells", "cells_without_a_result": 0, "barrier_standard_error_eV": 0.15, "barrier_standard_error_is": "from these cells' scatter", "chemical_potentials_against_the_elements_eV": {"Ga": -0.38, "As": -0.53, "Hf": -0.75}, "cells": [{"contact_face": "(001)", "contact_strains_percent": [-0.5, -0.5], "area_angstrom2": 64.3, "formula": "As36Ga88Hf34", "electron_barrier_eV": 0.32, "hole_barrier_eV": 0.91, "interface_energy_J_per_m2": 0.44, "k_mesh": [4, 4, 1], "largest_force_eV_per_angstrom": 0.116, "relaxation_settled": true, "thickest_mixed_layer_angstrom": 0.0, "contact_atoms": 90, "contact_atoms_over_3.6_angstrom_from_the_semiconductors": 72, "structure_from_the_learned_potential": {"lattice_angstrom": [[8.019, 0.0, 0.0], [0.0, 8.019, 0.0], [-2.014, 2.018, 48.806]], "species": ["Hf", "Hf", "Hf", "Hf", "Ga", "Ga", "Ga", "Ga", "Ga", "Ga", "Ga", "Ga", "Hf", "Hf", "Hf", "Hf", "As", "As", "As", "As", "Hf", "Ga", "Ga", "Ga", "Ga", "As", "As", "As", "As", "Ga", "Ga", "Ga", "Ga", "As", "As", "As", "As", "Ga", "Ga", "Ga", "Ga", "As", "As", "As", "As", "Ga", "Ga", "Ga", "Ga", "As", "As", "As", "As", "Ga", "Ga", "Ga", "Ga", "As", "As", "As", "As", "Ga", "Ga", "Ga", "Ga", "As", "As", "As", "As", "Ga", "Ga", "Ga", "Ga", "As", "As", "As", "As", "Ga", "Ga", "Ga", "Ga", "Hf", "As", "As", "As", "As", "Hf", "Hf", "Hf", "Hf", "Ga", "Ga", "Ga", "Ga", "Ga", "Ga", "Ga", "Ga", "Hf", "Hf", "Hf", "Hf", "Ga", "Ga", "Ga", "Ga", "Ga", "Ga", "Ga", "Ga", "Hf", "Hf", "Hf", "Hf", "Ga", "Ga", "Ga", "Ga", "Ga", "Ga", "Ga", "Ga", "Hf", "Hf", "Hf", "Hf", "Ga", "Ga", "Ga", "Ga", "Ga", "Ga", "Ga", "Ga", "Hf", "Hf", "Hf", "Hf", "Ga", "Ga", "Ga", "Ga", "Ga", "Ga", "Ga", "Ga", "Hf", "Hf", "Hf", "Hf", "Ga", "Ga", "Ga", "Ga", "Ga", "Ga", "Ga", "Ga"], "cartesian_positions_angstrom": [[3.989, 1.959, -16.079], [0.037, 6.03, -16.078], [0.037, 1.961, -16.078], [3.99, 6.031, -16.079], [6.022, 3.997, -15.753], [2.014, 3.998, -15.727], [6.023, 8.008, -15.692], [2.013, 8.008, -15.644], [6.022, 1.963, -13.925], [6.023, 6.032, -13.926], [2.014, 2.063, -13.884], [2.013, 5.934, -13.886], [7.926, 3.998, -13.545], [4.118, 3.997, -13.543], [4.021, 8.008, -13.429], [0.004, 8.01, -13.428], [-0.011, 1.998, -11.497], [4.029, 1.993, -11.496], [8.002, 6.008, -11.498], [4.031, 6.008, -11.496], [2.012, 4.011, -11.373], [6.018, 2.036, -10.0], [6.016, 5.973, -9.994], [2.005, 1.77, -9.929], [2.004, 6.248, -9.929], [6.016, 8.015, -8.597], [2.007, 4.004, -8.572], [6.016, 4.003, -8.556], [2.005, 8.017, -8.361], [4.031, 4.008, -7.129], [8.001, 4.006, -7.131], [7.919, 8.017, -7.06], [4.11, 8.017, -7.063], [4.012, 5.999, -5.683], [4.012, 2.015, -5.684], [8.018, 5.998, -5.684], [8.018, 2.015, -5.683], [6.015, 2.005, -4.253], [6.015, 6.015, -4.253], [2.005, 2.005, -4.253], [2.005, 6.015, -4.253], [6.015, 4.01, -2.835], [6.015, 0.0, -2.835], [2.005, 4.01, -2.835], [2.005, 0.0, -2.835], [0.0, 0.0, -1.418], [0.0, 4.01, -1.418], [4.01, 0.0, -1.418], [4.01, 4.01, -1.418], [0.0, 2.005, 0.0], [0.0, 6.015, 0.0], [4.01, 2.005, 0.0], [4.01, 6.015, 0.0], [2.005, 6.015, 1.418], [2.005, 2.005, 1.418], [6.015, 6.015, 1.418], [6.015, 2.005, 1.418], [2.005, 0.0, 2.835], [2.005, 4.01, 2.835], [6.015, 0.0, 2.835], [6.015, 4.01, 2.835], [4.01, 4.01, 4.253], [4.01, 0.0, 4.253], [8.019, 4.01, 4.253], [8.019, 0.0, 4.253], [4.023, 6.013, 5.683], [4.024, 2.006, 5.683], [8.005, 6.013, 5.683], [8.004, 2.006, 5.683], [2.004, 2.108, 7.06], [2.004, 5.919, 7.061], [6.014, 5.995, 7.13], [6.014, 2.028, 7.132], [2.002, 0.003, 8.362], [6.014, 4.011, 8.557], [6.01, 8.02, 8.572], [2.005, 4.012, 8.594], [3.774, 8.019, 9.928], [0.226, 0.005, 9.926], [7.984, 4.014, 9.994], [4.045, 4.012, 9.996], [6.008, 8.022, 11.379], [-0.002, 6.002, 11.491], [-0.004, 2.025, 11.492], [4.003, 5.998, 11.494], [4.0, 2.026, 11.495], [1.998, 6.021, 13.427], [1.997, 2.009, 13.427], [6.008, 2.112, 13.542], [6.007, 5.918, 13.544], [4.076, 0.005, 13.89], [7.942, 0.004, 13.891], [3.972, 4.013, 13.929], [0.025, 4.014, 13.931], [2.003, 0.007, 15.649], [2.001, 4.016, 15.694], [6.011, 0.008, 15.728], [6.01, 4.016, 15.749], [3.976, 1.98, 16.078], [3.977, 6.048, 16.078], [0.026, 1.98, 16.079], [0.025, 6.049, 16.078], [3.991, 0.005, 18.004], [4.025, 4.015, 17.971], [0.018, 0.005, 18.004], [-0.02, 4.015, 17.971], [6.013, 6.033, 18.0], [6.012, 2.003, 17.999], [2.003, 6.002, 18.024], [2.003, 2.035, 18.025], [4.014, 6.011, 19.93], [4.014, 2.015, 19.93], [-0.006, 6.011, 19.93], [-0.007, 2.015, 19.93], [6.014, 0.005, 20.278], [6.014, 4.015, 20.282], [2.004, 0.005, 20.291], [2.004, 4.014, 20.284], [6.015, 6.018, 22.12], [6.014, 2.009, 22.12], [2.005, 6.021, 22.122], [2.006, 2.006, 22.122], [4.012, 0.0, 22.481], [4.006, 4.011, 22.48], [-0.004, 0.001, 22.481], [0.003, 4.01, 22.48], [2.004, 0.007, 24.393], [2.004, 4.016, 24.396], [6.013, 0.007, 24.396], [6.013, 4.016, 24.391], [4.01, 2.008, 24.415], [4.01, 6.017, 24.419], [0.0, 2.008, 24.418], [0.0, 6.017, 24.416], [4.004, 0.006, 26.327], [4.006, 4.01, 26.327], [-0.005, 0.001, 26.325], [-0.006, 4.015, 26.325], [1.998, 2.01, 26.68], [2.001, 6.019, 26.682], [6.013, 2.009, 26.68], [6.01, 6.02, 26.682], [4.006, 2.006, 28.522], [4.007, 6.015, 28.525], [-0.002, 2.006, 28.515], [-0.003, 6.015, 28.529], [2.008, -0.006, 28.874], [2.008, 4.016, 28.874], [6.005, -0.005, 28.875], [6.004, 4.015, 28.874], [2.024, 2.005, 30.781], [1.995, 6.014, 30.81], [5.995, 2.005, 30.783], [6.024, 6.015, 30.808], [4.009, -0.014, 30.836], [4.009, 4.032, 30.836], [-0.001, 0.021, 30.804], [-0.001, 3.998, 30.804]]}, "structure_relaxed_in_r2scan": {"lattice_angstrom": [[8.019, 0.0, 0.0], [0.0, 8.019, 0.0], [-2.013, 2.017, 48.751]], "species": ["Hf", "Hf", "Hf", "Hf", "Ga", "Ga", "Ga", "Ga", "Ga", "Ga", "Ga", "Ga", "Hf", "Hf", "Hf", "Hf", "As", "As", "As", "As", "Hf", "Ga", "Ga", "Ga", "Ga", "As", "As", "As", "As", "Ga", "Ga", "Ga", "Ga", "As", "As", "As", "As", "Ga", "Ga", "Ga", "Ga", "As", "As", "As", "As", "Ga", "Ga", "Ga", "Ga", "As", "As", "As", "As", "Ga", "Ga", "Ga", "Ga", "As", "As", "As", "As", "Ga", "Ga", "Ga", "Ga", "As", "As", "As", "As", "Ga", "Ga", "Ga", "Ga", "As", "As", "As", "As", "Ga", "Ga", "Ga", "Ga", "Hf", "As", "As", "As", "As", "Hf", "Hf", "Hf", "Hf", "Ga", "Ga", "Ga", "Ga", "Ga", "Ga", "Ga", "Ga", "Hf", "Hf", "Hf", "Hf", "Ga", "Ga", "Ga", "Ga", "Ga", "Ga", "Ga", "Ga", "Hf", "Hf", "Hf", "Hf", "Ga", "Ga", "Ga", "Ga", "Ga", "Ga", "Ga", "Ga", "Hf", "Hf", "Hf", "Hf", "Ga", "Ga", "Ga", "Ga", "Ga", "Ga", "Ga", "Ga", "Hf", "Hf", "Hf", "Hf", "Ga", "Ga", "Ga", "Ga", "Ga", "Ga", "Ga", "Ga", "Hf", "Hf", "Hf", "Hf", "Ga", "Ga", "Ga", "Ga", "Ga", "Ga", "Ga", "Ga"], "cartesian_positions_angstrom": [[4.009, 1.999, -16.094], [0.014, 6.005, -16.093], [0.013, 1.998, -16.094], [4.008, 6.004, -16.093], [6.021, 4.002, -15.692], [2.011, 4.001, -15.756], [6.021, 8.011, -15.671], [2.012, 8.011, -15.685], [6.02, 1.935, -13.877], [6.02, 6.071, -13.877], [2.011, 2.028, -13.917], [2.01, 5.975, -13.914], [7.938, 4.003, -13.553], [4.103, 4.003, -13.553], [3.98, 8.012, -13.443], [0.042, 8.012, -13.443], [-0.02, 1.998, -11.509], [4.038, 1.997, -11.509], [8.001, 6.01, -11.509], [4.036, 6.009, -11.509], [2.009, 4.001, -11.472], [6.018, 2.031, -10.003], [6.018, 5.98, -10.004], [2.009, 1.802, -9.911], [2.008, 6.204, -9.912], [6.016, 8.015, -8.58], [2.008, 4.004, -8.557], [6.017, 4.006, -8.541], [2.007, 8.014, -8.371], [4.026, 4.007, -7.134], [8.008, 4.007, -7.134], [7.928, 8.017, -7.061], [4.105, 8.017, -7.061], [4.011, 5.997, -5.674], [4.011, 2.019, -5.674], [8.019, 5.996, -5.674], [8.019, 2.019, -5.674], [6.015, 2.005, -4.253], [6.015, 6.015, -4.253], [2.005, 2.005, -4.253], [2.005, 6.015, -4.253], [6.015, 4.01, -2.835], [6.015, 0.0, -2.835], [2.005, 4.01, -2.835], [2.005, 0.0, -2.835], [0.0, 0.0, -1.418], [0.0, 4.01, -1.418], [4.01, 0.0, -1.418], [4.01, 4.01, -1.418], [0.0, 2.005, 0.0], [0.0, 6.015, 0.0], [4.01, 2.005, 0.0], [4.01, 6.015, 0.0], [2.005, 6.015, 1.418], [2.005, 2.005, 1.418], [6.015, 6.015, 1.418], [6.015, 2.005, 1.418], [2.005, 0.0, 2.835], [2.005, 4.01, 2.835], [6.015, 0.0, 2.835], [6.015, 4.01, 2.835], [4.01, 4.01, 4.253], [4.01, 0.0, 4.253], [8.019, 4.01, 4.253], [8.019, 0.0, 4.253], [4.025, 6.015, 5.677], [4.026, 2.006, 5.677], [8.003, 6.014, 5.676], [8.002, 2.006, 5.676], [2.004, 2.1, 7.065], [2.004, 5.924, 7.066], [6.014, 6.003, 7.14], [6.014, 2.02, 7.14], [2.002, 0.003, 8.379], [6.014, 4.012, 8.548], [6.013, 8.022, 8.566], [2.004, 4.012, 8.586], [3.813, 8.022, 9.92], [0.193, 0.004, 9.923], [7.988, 4.014, 10.012], [4.039, 4.013, 10.012], [6.011, 8.024, 11.487], [-0.001, 5.996, 11.52], [-0.001, 2.032, 11.522], [4.006, 5.994, 11.52], [4.006, 2.031, 11.521], [2.002, 6.052, 13.459], [2.002, 1.978, 13.459], [6.012, 2.1, 13.57], [6.012, 5.931, 13.569], [4.039, 0.006, 13.935], [7.986, 0.006, 13.933], [3.943, 4.015, 13.895], [0.06, 4.016, 13.896], [2.002, 0.005, 15.7], [2.004, 4.015, 15.69], [6.013, 0.005, 15.775], [6.013, 4.016, 15.711], [4.01, 2.003, 16.119], [4.01, 6.027, 16.119], [-0.004, 2.004, 16.117], [-0.004, 6.027, 16.118], [3.99, 0.006, 18.024], [4.029, 4.014, 18.003], [0.016, 0.006, 18.022], [-0.022, 4.015, 18.002], [6.013, 6.047, 18.073], [6.013, 1.984, 18.074], [2.002, 6.012, 18.041], [2.002, 2.019, 18.041], [3.986, 6.015, 19.968], [3.986, 2.014, 19.97], [0.02, 6.015, 19.967], [0.02, 2.014, 19.968], [6.013, 0.003, 20.223], [6.013, 4.015, 20.222], [2.003, 0.003, 20.252], [2.003, 4.016, 20.267], [6.014, 6.019, 22.138], [6.013, 2.008, 22.138], [2.002, 6.018, 22.171], [2.003, 2.009, 22.173], [4.026, 0.01, 22.466], [4.025, 4.009, 22.464], [-0.02, 0.01, 22.467], [-0.019, 4.009, 22.465], [2.004, 0.004, 24.354], [2.004, 4.016, 24.356], [6.012, 0.004, 24.377], [6.012, 4.016, 24.377], [4.009, 2.01, 24.427], [4.009, 6.018, 24.41], [-0.002, 2.01, 24.431], [-0.002, 6.018, 24.408], [4.004, -0.01, 26.319], [4.003, 4.028, 26.321], [0.003, -0.013, 26.317], [0.005, 4.031, 26.319], [2.003, 2.008, 26.613], [2.004, 6.019, 26.647], [6.014, 2.009, 26.616], [6.013, 6.019, 26.647], [4.01, 2.009, 28.52], [4.009, 6.018, 28.562], [-0.004, 2.008, 28.535], [-0.003, 6.018, 28.56], [2.007, 0.027, 28.814], [2.007, 3.99, 28.813], [6.009, 0.025, 28.816], [6.01, 3.992, 28.816], [2.013, 2.008, 30.739], [1.977, 6.019, 30.705], [6.004, 2.008, 30.739], [6.039, 6.019, 30.707], [4.008, -0.016, 30.778], [4.008, 4.035, 30.776], [-0.001, 0.023, 30.757], [-0.001, 3.996, 30.756]]}}, {"contact_face": "(001)", "contact_strains_percent": [-0.5, -0.5], "area_angstrom2": 80.4, "formula": "As45Ga90Hf33", "electron_barrier_eV": 0.63, "hole_barrier_eV": 0.6, "interface_energy_J_per_m2": 0.84, "k_mesh": [4, 4, 1], "largest_force_eV_per_angstrom": 0.069, "relaxation_settled": true, "thickest_mixed_layer_angstrom": 0.5, "contact_atoms": 83, "contact_atoms_over_3.6_angstrom_from_the_semiconductors": 61, "structure_from_the_learned_potential": {"lattice_angstrom": [[4.01, 8.019, 0.0], [-8.019, 4.01, 0.0], [1.112, 3.201, 42.536]], "species": ["Hf", "Hf", "Hf", "Hf", "Hf", "Ga", "Ga", "Ga", "Ga", "Ga", "Ga", "Ga", "Ga", "Ga", "Ga", "Hf", "Hf", "Hf", "Hf", "Hf", "As", "As", "As", "As", "Ga", "Hf", "As", "Ga", "Ga", "Ga", "Ga", "As", "As", "As", "As", "As", "Ga", "Ga", "Ga", "Ga", "Ga", "As", "As", "As", "As", "As", "Ga", "Ga", "Ga", "Ga", "Ga", "As", "As", "As", "As", "As", "Ga", "Ga", "Ga", "Ga", "Ga", "As", "As", "As", "As", "As", "Ga", "Ga", "Ga", "Ga", "Ga", "As", "As", "As", "As", "As", "Ga", "Ga", "Ga", "Ga", "Ga", "As", "As", "As", "As", "As", "Ga", "Ga", "Ga", "Ga", "Ga", "As", "As", "As", "As", "As", "Ga", "Ga", "Ga", "Ga", "As", "Hf", "Ga", "As", "Hf", "As", "As", "As", "Hf", "Hf", "Hf", "Hf", "Hf", "Ga", "Ga", "Ga", "Ga", "Ga", "Ga", "Ga", "Ga", "Ga", "Ga", "Hf", "Hf", "Hf", "Hf", "Hf", "Ga", "Ga", "Ga", "Ga", "Ga", "Ga", "Ga", "Ga", "Ga", "Ga", "Hf", "Hf", "Hf", "Hf", "Hf", "Ga", "Ga", "Ga", "Ga", "Ga", "Ga", "Ga", "Ga", "Ga", "Ga", "Hf", "Hf", "Hf", "Hf", "Hf", "Ga", "Ga", "Ga", "Ga", "Ga", "Ga", "Ga", "Ga", "Ga", "Ga"], "cartesian_positions_angstrom": [[0.38, 3.005, -16.029], [-5.242, 3.934, -16.032], [-4.482, 9.526, -16.018], [-2.035, 6.264, -15.964], [1.173, 8.589, -15.964], [-1.677, 9.116, -15.734], [-2.415, 3.436, -15.707], [-4.806, 6.695, -15.646], [0.727, 5.829, -15.592], [-0.026, 0.24, -15.556], [1.982, 4.247, -13.972], [-1.251, 1.818, -13.881], [-2.857, 10.739, -13.811], [-0.546, 7.536, -13.807], [-3.508, 5.033, -13.817], [-4.132, 2.298, -13.577], [-6.375, 5.499, -13.428], [-3.336, 7.997, -13.43], [-0.702, 4.56, -13.384], [2.309, 6.962, -13.336], [-0.229, 2.407, -11.612], [-3.934, 6.284, -11.465], [0.212, 6.192, -11.411], [-4.097, 9.902, -11.374], [-5.369, 4.098, -11.298], [1.949, 3.938, -11.245], [-0.105, 9.876, -11.05], [-1.898, 6.048, -10.003], [-1.993, 2.076, -9.899], [-2.161, 9.9, -9.67], [2.029, 6.107, -9.62], [-6.02, 4.103, -8.696], [-6.04, 7.84, -8.556], [-1.97, 4.071, -8.539], [-2.062, 7.887, -8.41], [2.045, 8.147, -8.414], [-4.06, 4.012, -7.199], [-7.927, 4.037, -7.099], [0.02, 4.018, -7.099], [-4.091, 7.959, -7.05], [-0.015, 8.036, -7.035], [-4.015, 2.046, -5.691], [-4.03, 5.96, -5.669], [-4.002, 10.019, -5.697], [0.01, 2.017, -5.67], [0.01, 6.01, -5.667], [2.005, 6.015, -4.253], [-2.005, 2.005, -4.253], [-2.005, 6.015, -4.253], [-2.005, 10.024, -4.253], [-6.015, 6.015, -4.253], [2.005, 8.019, -2.835], [-2.005, 4.01, -2.835], [-2.005, 8.019, -2.835], [-6.015, 4.01, -2.835], [2.005, 4.01, -2.835], [-4.01, 8.019, -1.418], [4.01, 8.019, -1.418], [0.0, 4.01, -1.418], [0.0, 8.019, -1.418], [-4.01, 4.01, -1.418], [-4.01, 10.024, 0.0], [0.0, 2.005, 0.0], [0.0, 6.015, 0.0], [-4.01, 2.005, 0.0], [-4.01, 6.015, 0.0], [-2.005, 6.015, 1.418], [-2.005, 10.024, 1.418], [-6.015, 6.015, 1.418], [2.005, 6.015, 1.418], [-2.005, 2.005, 1.418], [-2.005, 8.019, 2.835], [-6.015, 4.01, 2.835], [2.005, 4.01, 2.835], [2.005, 8.019, 2.835], [-2.005, 4.01, 2.835], [0.0, 4.01, 4.253], [0.0, 8.019, 4.253], [-4.01, 4.01, 4.253], [-4.01, 8.019, 4.253], [0.0, 0.0, 4.253], [0.048, 6.02, 5.667], [-4.03, 1.999, 5.701], [-4.016, 6.01, 5.667], [-4.053, 10.04, 5.688], [-0.016, 1.988, 5.676], [-1.97, 6.068, 7.006], [-6.028, 5.965, 7.078], [-2.059, 10.035, 7.102], [-2.016, 1.86, 7.121], [1.998, 6.175, 7.18], [-1.872, 4.009, 8.355], [-5.912, 8.02, 8.44], [-2.042, 7.995, 8.493], [-6.151, 4.006, 8.574], [2.142, 8.059, 8.754], [-3.944, 4.015, 9.583], [0.173, 4.081, 9.785], [-3.995, 7.828, 9.933], [-0.043, 8.155, 9.872], [-3.677, 9.798, 11.248], [-6.46, 4.084, 11.3], [2.327, 7.206, 11.657], [-4.044, 5.79, 11.414], [-1.886, 4.031, 11.521], [-0.035, 6.118, 11.357], [-0.019, 2.171, 11.51], [-3.996, 2.259, 11.485], [-2.082, 1.217, 13.482], [-1.463, 6.621, 13.644], [1.014, 3.445, 13.728], [-4.453, 4.189, 13.699], [-3.784, 9.857, 13.837], [1.465, 6.27, 14.114], [-7.262, 4.592, 14.065], [-0.94, 9.417, 14.074], [-4.228, 7.097, 14.156], [-1.719, 3.925, 14.209], [0.293, 7.868, 15.766], [-0.521, 2.264, 15.86], [-2.976, 5.441, 15.923], [-6.128, 3.024, 15.937], [-5.343, 8.678, 16.012], [-5.773, 5.844, 16.276], [3.06, 7.52, 16.288], [-0.136, 5.117, 16.291], [-2.482, 8.218, 16.314], [-3.336, 2.583, 16.275], [-0.938, 9.48, 18.228], [-7.345, 4.65, 18.197], [-1.732, 3.843, 18.162], [-4.152, 7.056, 18.195], [1.485, 6.262, 18.219], [-1.318, 6.662, 18.253], [-3.737, 9.864, 18.192], [-2.139, 1.04, 18.241], [-4.529, 4.252, 18.201], [1.079, 3.461, 18.202], [-2.553, 8.261, 20.136], [3.1, 7.454, 20.136], [-3.326, 2.662, 20.133], [-5.749, 5.849, 20.128], [-0.138, 5.027, 20.133], [0.271, 7.858, 20.482], [-6.133, 3.042, 20.484], [-0.533, 2.238, 20.488], [-2.939, 5.457, 20.484], [-5.351, 8.663, 20.475], [-1.33, 6.654, 22.323], [-3.742, 9.86, 22.327], [-2.126, 1.042, 22.315], [-4.545, 4.248, 22.332], [1.08, 3.451, 22.313], [-0.919, 9.459, 22.68], [-7.342, 4.65, 22.682], [-1.743, 3.85, 22.683], [-4.124, 7.045, 22.68], [1.459, 6.266, 22.672], [0.281, 7.865, 24.618], [-6.138, 3.055, 24.612], [-0.523, 2.26, 24.578], [-2.926, 5.449, 24.631], [-5.346, 8.66, 24.554], [-2.51, 8.277, 24.608], [3.075, 7.463, 24.612], [-3.352, 2.65, 24.625], [-5.729, 5.854, 24.617], [-0.153, 5.053, 24.625]]}, "structure_relaxed_in_r2scan": {"lattice_angstrom": [[4.01, 8.019, 0.0], [-8.019, 4.01, 0.0], [1.243, 3.133, 42.615]], "species": ["Hf", "Hf", "Hf", "Hf", "Hf", "Ga", "Ga", "Ga", "Ga", "Ga", "Ga", "Ga", "Ga", "Ga", "Ga", "Hf", "Hf", "Hf", "Hf", "Hf", "As", "As", "As", "As", "Ga", "Hf", "As", "Ga", "Ga", "Ga", "Ga", "As", "As", "As", "As", "As", "Ga", "Ga", "Ga", "Ga", "Ga", "As", "As", "As", "As", "As", "Ga", "Ga", "Ga", "Ga", "Ga", "As", "As", "As", "As", "As", "Ga", "Ga", "Ga", "Ga", "Ga", "As", "As", "As", "As", "As", "Ga", "Ga", "Ga", "Ga", "Ga", "As", "As", "As", "As", "As", "Ga", "Ga", "Ga", "Ga", "Ga", "As", "As", "As", "As", "As", "Ga", "Ga", "Ga", "Ga", "Ga", "As", "As", "As", "As", "As", "Ga", "Ga", "Ga", "Ga", "As", "Hf", "Ga", "As", "Hf", "As", "As", "As", "Hf", "Hf", "Hf", "Hf", "Hf", "Ga", "Ga", "Ga", "Ga", "Ga", "Ga", "Ga", "Ga", "Ga", "Ga", "Hf", "Hf", "Hf", "Hf", "Hf", "Ga", "Ga", "Ga", "Ga", "Ga", "Ga", "Ga", "Ga", "Ga", "Ga", "Hf", "Hf", "Hf", "Hf", "Hf", "Ga", "Ga", "Ga", "Ga", "Ga", "Ga", "Ga", "Ga", "Ga", "Ga", "Hf", "Hf", "Hf", "Hf", "Hf", "Ga", "Ga", "Ga", "Ga", "Ga", "Ga", "Ga", "Ga", "Ga", "Ga"], "cartesian_positions_angstrom": [[0.297, 3.088, -16.062], [-5.307, 3.96, -16.065], [-4.534, 9.564, -16.061], [-2.119, 6.335, -16.067], [1.094, 8.715, -16.026], [-1.74, 9.149, -15.716], [-2.459, 3.523, -15.664], [-4.88, 6.728, -15.636], [0.655, 5.941, -15.587], [-0.109, 0.311, -15.516], [1.9, 4.286, -14.025], [-1.352, 1.9, -13.844], [-2.937, 10.775, -13.84], [-0.606, 7.567, -13.875], [-3.574, 5.121, -13.872], [-4.206, 2.364, -13.616], [-6.461, 5.553, -13.435], [-3.395, 8.053, -13.451], [-0.728, 4.686, -13.35], [2.246, 7.0, -13.361], [-0.257, 2.498, -11.606], [-3.902, 6.309, -11.484], [0.301, 6.296, -11.355], [-4.163, 10.022, -11.363], [-5.409, 4.185, -11.28], [1.937, 4.019, -11.271], [-0.13, 9.975, -11.068], [-1.856, 6.029, -10.012], [-2.018, 2.061, -9.903], [-2.174, 9.876, -9.712], [2.029, 6.05, -9.5], [-6.028, 4.059, -8.676], [-6.032, 7.764, -8.532], [-1.96, 4.057, -8.523], [-2.057, 7.877, -8.414], [2.042, 8.141, -8.387], [-4.054, 4.01, -7.195], [-7.93, 4.049, -7.08], [0.031, 4.007, -7.093], [-4.085, 7.946, -7.05], [-0.021, 8.042, -7.028], [-4.012, 2.049, -5.679], [-4.022, 5.955, -5.658], [-4.0, 10.016, -5.697], [0.007, 2.022, -5.649], [0.01, 6.007, -5.666], [2.005, 6.015, -4.253], [-2.005, 2.005, -4.253], [-2.005, 6.015, -4.253], [-2.005, 10.024, -4.253], [-6.015, 6.015, -4.253], [2.005, 8.019, -2.835], [-2.005, 4.01, -2.835], [-2.005, 8.019, -2.835], [-6.015, 4.01, -2.835], [2.005, 4.01, -2.835], [-4.01, 8.019, -1.418], [4.01, 8.019, -1.418], [0.0, 4.01, -1.418], [0.0, 8.019, -1.418], [-4.01, 4.01, -1.418], [-4.01, 10.024, 0.0], [0.0, 2.005, 0.0], [0.0, 6.015, 0.0], [-4.01, 2.005, 0.0], [-4.01, 6.015, 0.0], [-2.005, 6.015, 1.418], [-2.005, 10.024, 1.418], [-6.015, 6.015, 1.418], [2.005, 6.015, 1.418], [-2.005, 2.005, 1.418], [-2.005, 8.019, 2.835], [-6.015, 4.01, 2.835], [2.005, 4.01, 2.835], [2.005, 8.019, 2.835], [-2.005, 4.01, 2.835], [0.0, 4.01, 4.253], [0.0, 8.019, 4.253], [-4.01, 4.01, 4.253], [-4.01, 8.019, 4.253], [0.0, 0.0, 4.253], [0.039, 6.021, 5.658], [-4.055, 2.003, 5.686], [-4.043, 6.013, 5.661], [-4.078, 10.039, 5.666], [-0.024, 1.991, 5.668], [-1.989, 6.072, 6.985], [-6.046, 5.958, 7.099], [-2.096, 10.037, 7.077], [-2.039, 1.845, 7.092], [1.981, 6.176, 7.182], [-1.898, 4.009, 8.304], [-5.937, 8.02, 8.448], [-2.079, 8.006, 8.46], [-6.191, 3.976, 8.569], [2.158, 8.076, 8.731], [-3.972, 3.954, 9.537], [0.11, 4.083, 9.76], [-4.012, 7.81, 9.954], [-0.057, 8.169, 9.805], [-3.746, 9.805, 11.26], [-6.465, 4.1, 11.341], [2.231, 7.05, 11.828], [-4.146, 5.717, 11.353], [-1.948, 4.038, 11.54], [-0.145, 6.17, 11.286], [0.018, 2.228, 11.551], [-3.99, 2.215, 11.502], [-2.029, 1.186, 13.508], [-1.266, 6.604, 13.754], [1.151, 3.445, 13.756], [-4.347, 4.217, 13.7], [-3.697, 9.814, 13.89], [1.598, 6.257, 14.243], [-7.2, 4.588, 14.099], [-0.827, 9.39, 14.14], [-4.084, 7.075, 14.174], [-1.633, 3.902, 14.256], [0.398, 7.874, 15.852], [-0.436, 2.219, 15.803], [-2.874, 5.466, 15.919], [-6.03, 3.041, 15.915], [-5.249, 8.64, 16.016], [-5.672, 5.836, 16.336], [3.182, 7.488, 16.358], [-0.049, 5.065, 16.347], [-2.412, 8.262, 16.373], [-3.253, 2.618, 16.345], [-0.844, 9.469, 18.269], [-7.256, 4.659, 18.251], [-1.664, 3.854, 18.233], [-4.074, 7.071, 18.246], [1.566, 6.259, 18.255], [-1.247, 6.659, 18.287], [-3.645, 9.869, 18.28], [-2.058, 1.045, 18.269], [-4.47, 4.247, 18.274], [1.147, 3.447, 18.27], [-2.458, 8.268, 20.206], [3.161, 7.47, 20.198], [-3.251, 2.654, 20.198], [-5.67, 5.862, 20.2], [-0.059, 5.043, 20.194], [0.35, 7.856, 20.507], [-6.065, 3.052, 20.512], [-0.457, 2.246, 20.514], [-2.863, 5.457, 20.497], [-5.271, 8.674, 20.504], [-1.261, 6.653, 22.378], [-3.67, 9.875, 22.388], [-2.065, 1.051, 22.394], [-4.475, 4.246, 22.388], [1.145, 3.452, 22.387], [-0.862, 9.457, 22.698], [-7.282, 4.659, 22.703], [-1.662, 3.852, 22.7], [-4.065, 7.057, 22.694], [1.537, 6.264, 22.704], [0.338, 7.856, 24.629], [-6.081, 3.059, 24.613], [-0.474, 2.255, 24.63], [-2.875, 5.445, 24.627], [-5.277, 8.656, 24.607], [-2.454, 8.268, 24.642], [3.146, 7.455, 24.651], [-3.282, 2.652, 24.65], [-5.672, 5.857, 24.656], [-0.076, 5.047, 24.661]]}}], "notes_on_the_results": {"notes": ["the search could add or remove atoms at the chemical potentials given, as if from a reservoir, and the interface energy includes what that gained; had the two crystals been their only source, with pure elements left over, the same cells would give 1.41 J/m², or less if those elements reacted in turn", "the calculated gap is 0.2 to 0.4 eV narrower than the measured one"]}, "run_times": ["structure search with the learned potential PET-MAD, 2 runs (158 to 168 atoms): 567 to 1,054 s each on 16 vCPUs (AMD EPYC).", "r²SCAN relaxation in our DFT code, 2 runs (158 to 168 atoms): 436 to 492 s each on 16 vCPUs (AMD EPYC).", "r²SCAN single point in our DFT code (158 atoms): 999 s on 60 vCPUs (Intel Xeon).", "r²SCAN single point in our DFT code (168 atoms): 275 s on 60 vCPUs (Intel Xeon)."]}